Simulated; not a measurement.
{"step": "Si–Si + HCl → Si–Cl + H–Si", "site": "one of the stack's own Si–Si bonds", "place": "1.9 Å into the Si from interface 1, Si(001) under SiO₂", "stack": "SiO₂ on Si(001) (model 2)", "series": ["the reactions of one bond (at Si5–Si120, one of the stack's own Si–Si bonds) in a stack of SiO₂ on Si(001) (model 2), by the reagent"], "model": "The clean cell has 257 atoms and is 12.2 × 12.2 Å in the plane. It repeats 18 Å of Si and 12 Å of amorphous SiO₂, with no vacuum. In the plane the Si has r²SCAN's lattice constant (a = 5.444 Å). The film is one small, fully bonded network of about 2.2 g/cm³, which stands in for the glass. The channel's atoms with one, two and three bonds to O number 5, 4 and 3 at interface 1, and 3, 4 and 5 at interface 2. The cell is one of 48 networks that were annealed by switching bonds under a model of springs, with six H atoms on chosen sorts of site. The learned potential PET-MAD relaxed the lowest, and r²SCAN chose among eight for a low energy, a clean gap, a small field in the channel and a usual density. The cell was aged until 47 anneals and pushes with PET-MAD proposed nothing that r²SCAN put 0.01 eV lower. r²SCAN then relaxed its atoms and its period. A real interface has many local structures, and this is only one.", "method": "Plane-wave PAW DFT in our DFT code, with waves that fade out about a cutoff of 510 eV and end at 561, the one k-point (¼, ¼, ¼) and 0.01 eV of Gaussian smearing. A model of springs sketched routes for this step, with its possible partners and the sides from which they meet. A learned potential followed those, and proposed 4 routes. The meta-GGA r²SCAN took a single point at each one's top, and relaxed the ends of the lowest 2, with all atoms free in a fixed lattice. It ran a climbing-image nudged elastic band of five inner images on 2 of them, and the one with about the lowest top is given, with a preference for the named bonds and for low ends. The screened hybrid HSE06 then relaxed that route's ends and band again. The values in the double range-separated hybrid HISS are single points on HSE06's structures. The values in r²SCAN+rVV10 and the GGA RPBE are single points on r²SCAN's structures. The periodic images of each stage's fitted dipole are removed by this study's own model of layered dielectrics. Every functional's start, top and end were solved with a search for lower electronic states. This is one step at one site of one model, and another mechanism can be lower. The energies have no vibrations, tunnelling or temperature.", "known_errors": "Against 10 measured activation energies of H₂'s reaction with dangling bonds and of the H's loss, with zero-point terms, HSE06 was 0.35 eV off on average (16% of their size). That missed our marks, but beat predicting no change between like cases. The others' mean misses were: HISS 0.36 eV (17%), r²SCAN 0.39 eV (18%). At the Si and Ge of a channel, its barriers counted from H₂ in the gas were on average 0.33 eV too low (21%), and its energies to free an H atom 0.48 eV too high (18%). Some of the measured barriers count from H₂ dissolved in the oxide, which could move that first error by 0.1 eV (6%) either way. Those are all in Si, SiGe, SiC or SiO₂, and no other material's, passivant's or step's energy was checked. In 162 cases drawn at random, a wider search from another seed found a top over 0.1 eV lower in r²SCAN for 11, by up to 1.05 eV (65% of its barrier). In 124 cases, VASP's r²SCAN barrier on the same structures differed by 0.01 eV on average (0.9%).", "conventions": "The reaction energy is the end's less the start's. Each is this route's own local minimum, with the reactants or the products side by side, and their lowest form can lie well under it. Atoms keep their numbers in the clean stack, but for added ones and the site's own H, which follow those, and z runs across the layers. Each near atom is given in one periodic image, so a bond may cross the cell's edge. An IAO charge is an atom's charge in our DFT code's intrinsic atomic orbitals.", "bonds_in_HSE06": {"broken": ["Si5–Si120", "Cl258–H259"], "formed": ["Si5–H259", "Si120–Cl258"]}, "barrier_eV": {"HSE06": 0.92, "HISS": 1.04, "r²SCAN": 0.8, "r²SCAN+rVV10": 0.8, "RPBE": 0.75}, "reverse_barrier_eV": {"HSE06": 1.51, "HISS": 1.7, "r²SCAN": 1.36, "r²SCAN+rVV10": 1.33, "RPBE": 1.26}, "reaction_energy_eV": {"HSE06": -0.59, "HISS": -0.65, "r²SCAN": -0.56, "r²SCAN+rVV10": -0.53, "RPBE": -0.51}, "eV over the neutral site alone and HCl in the gas": {"start": {"HSE06": 0.84, "HISS": 0.73, "r²SCAN": 0.57, "r²SCAN+rVV10": 0.28, "RPBE": 1.49}, "top": {"HSE06": 1.75, "HISS": 1.77, "r²SCAN": 1.37, "r²SCAN+rVV10": 1.07, "RPBE": 2.24}, "end": {"HSE06": 0.24, "HISS": 0.08, "r²SCAN": 0.01, "r²SCAN+rVV10": -0.26, "RPBE": 0.98}}, "agreement_of_the_functionals": {"spread_of_the_barrier": "0.29 eV, or 32% of HSE06's barrier", "all_give_the_reaction_energy_one_sign": true}, "paths": {"HSE06": {"distance_along_it_angstrom": [0.0, 1.92, 3.52, 5.23, 6.63, 8.39, 10.56], "uncorrected_energy_eV": [0.0, 0.03, 0.19, 0.26, 0.26, 0.92, -0.6], "lengths_angstrom": {"Si5–Si120": [2.45, 2.44, 2.44, 2.44, 2.46, 2.82, 3.24], "Si5–H259": [3.82, 2.53, 3.07, 3.53, 2.97, 1.77, 1.5], "Si120–Cl258": [4.12, 4.01, 3.31, 3.25, 3.36, 3.07, 2.11], "Cl258–H259": [1.31, 1.3, 1.28, 1.28, 1.28, 1.74, 2.63]}}, "r²SCAN": {"distance_along_it_angstrom": [0.0, 1.8, 3.86, 5.28, 6.41, 7.75, 9.05], "uncorrected_energy_eV": [0.0, 0.03, 0.24, 0.43, 0.8, -0.11, -0.56], "lengths_angstrom": {"Si5–Si120": [2.45, 2.44, 2.45, 2.51, 2.81, 3.16, 3.23], "Si5–H259": [3.78, 2.53, 2.49, 2.27, 1.78, 1.54, 1.51], "Si120–Cl258": [4.1, 4.05, 3.3, 3.5, 3.12, 2.37, 2.13], "Cl258–H259": [1.32, 1.31, 1.29, 1.3, 1.76, 2.5, 2.63]}}}, "hydrogen's_vibrations_in_r²SCAN": {"moving_atoms_with_all_others_held": ["H259"], "harmonic_modes_per_cm": {"start": [464, 733, 2330], "top": ["501i", 792, 1479], "end": [691, 963, 2001]}, "zero_point_energy_to_add_eV": {"barrier": {"H": -0.078, "D": -0.055}, "reverse_barrier": {"H": -0.086, "D": -0.061}, "reaction_energy": {"H": 0.008, "D": 0.006}}}, "rates": {"about": "Estimates as (kT/h) exp(−barrier/kT), with any zero-point term above, and with no entropy or tunnelling. They are for atoms that already lie as at that end, so the supply of a reactant isn't in them. A barrier under 0.15 eV has none, nor has a path with no top between its ends, or an end that is held or that lies over a dip. The isotope ratio is from the harmonic partition functions of the modes above. An error of 0.1 eV is a factor of 18 at 125 °C, and of 6 at 400 °C.", "forward at 125 °C": {"log10_per_second": {"HSE06": 2.3, "HISS": 0.7, "r²SCAN": 3.8, "r²SCAN+rVV10": 3.8, "RPBE": 4.4}, "spread_in_decades": 3.7, "rate_over_that_with_D_for_every_moving_H": 2.3}, "forward at 400 °C": {"log10_per_second": {"HSE06": 6.8, "HISS": 5.9, "r²SCAN": 7.7, "r²SCAN+rVV10": 7.7, "RPBE": 8.1}, "spread_in_decades": 2.2, "rate_over_that_with_D_for_every_moving_H": 1.8}, "reverse at 125 °C": {"log10_per_second": {"HSE06": -5.1, "HISS": -7.5, "r²SCAN": -3.2, "r²SCAN+rVV10": -2.8, "RPBE": -1.9}, "spread_in_decades": 5.6, "rate_over_that_with_D_for_every_moving_H": 2.2}, "reverse at 400 °C": {"log10_per_second": {"HSE06": 2.5, "HISS": 1.1, "r²SCAN": 3.6, "r²SCAN+rVV10": 3.8, "RPBE": 4.4}, "spread_in_decades": 3.3, "rate_over_that_with_D_for_every_moving_H": 1.7}}, "electrons_in_HSE06": {"gap of Si, eV": 1.13, "start": {"iao_charges": {"Cl258": -0.2, "H259": 0.23, "Si5": 1.01, "Si120": 0.48}}, "top": {"iao_charges": {"Cl258": -0.47, "H259": 0.01, "Si5": 1.15, "Si120": 0.65}}, "end": {"iao_charges": {"Cl258": -0.28, "H259": -0.2, "Si5": 1.21, "Si120": 0.78}}}, "ends_in_HSE06": {"start": [{"atom": "Cl258", "bonds_angstrom": {"H259": 1.312}}, {"atom": "H259", "bonds_angstrom": {"Cl258": 1.312}}, {"atom": "Si5", "bonds_angstrom": {"O226": 1.618, "O238": 1.63, "Si111": 2.386, "Si120": 2.446}, "bond_angles_degrees": [94.8, 105.5, 106.1, 112.4, 117.1, 118.8]}, {"atom": "Si120", "bonds_angstrom": {"O256": 1.697, "Si109": 2.349, "Si107": 2.369, "Si5": 2.446}, "bond_angles_degrees": [92.5, 104.3, 107.0, 109.3, 113.0, 130.1]}], "end": [{"atom": "Cl258", "bonds_angstrom": {"Si120": 2.112}}, {"atom": "H259", "bonds_angstrom": {"Si5": 1.503}}, {"atom": "Si5", "bonds_angstrom": {"H259": 1.503, "O226": 1.597, "O238": 1.62, "Si111": 2.297}, "bond_angles_degrees": [97.3, 108.0, 109.8, 111.0, 111.2, 119.1]}, {"atom": "Si120", "bonds_angstrom": {"O256": 1.644, "Cl258": 2.112, "Si109": 2.363, "Si107": 2.441}, "bond_angles_degrees": [91.3, 97.7, 98.4, 107.8, 120.8, 142.4]}]}, "near_atoms_in_HSE06_angstrom": {"start": {"H259": [0.96, -0.8, 3.3], "Si120": [-0.66, 0.48, -1.36], "Cl258": [0.36, -1.26, 2.24], "Si5": [1.46, 0.74, -0.16], "O226": [1.29, 1.53, 1.24], "O238": [2.28, -0.62, 0.21], "O256": [-2.19, 0.02, -0.78], "O215": [-1.24, 1.29, 2.17], "Si109": [0.2, -1.23, -2.72], "Si153": [0.2, 2.02, 2.29], "Si119": [0.87, -3.03, -1.34], "Si128": [2.75, -2.12, -0.28], "Si107": [-0.94, 2.53, -2.51], "Si111": [3.29, 1.77, -1.29], "Si115": [-3.7, -0.43, -1.39], "Si166": [-0.78, -4.12, 0.02], "O225": [0.92, 1.96, 3.73], "O183": [-1.16, -3.58, 1.53], "Si91": [2.05, -0.58, -4.05], "Si98": [-1.56, -1.82, -4.1], "Si102": [3.92, 0.1, -2.82], "O247": [-1.9, -2.25, 3.85], "O207": [1.68, -0.26, 4.67], "Si161": [-1.24, -3.56, 3.16], "Si100": [0.91, 3.09, -3.88], "Si170": [2.15, 1.3, 4.53], "Si96": [-2.72, 1.96, -3.99], "O189": [0.21, -3.87, 3.81], "Si127": [5.31, 1.59, 0.06], "O235": [2.17, -2.77, 5.09], "Si163": [1.92, -1.37, 5.82]}, "top, those over 0.1 Å from the start": {"H259": [0.0, 0.0, 0.0], "Si120": [-0.78, 0.46, -1.45], "Cl258": [-0.5, -1.29, 1.06], "Si5": [1.63, 0.7, -0.01], "O226": [1.29, 1.44, 1.37], "O238": [2.38, -0.67, 0.36], "O256": [-2.32, 0.14, -0.93], "O215": [-1.26, 1.37, 2.31], "Si115": [-3.82, -0.43, -1.46], "O225": [0.93, 2.05, 3.81], "O183": [-1.23, -3.93, 1.66], "Si161": [-1.23, -3.64, 3.26], "O189": [0.29, -3.72, 3.79], "O235": [2.27, -2.75, 5.11]}, "end, those over 0.1 Å from the start": {"H259": [0.93, 0.56, -1.13], "Si120": [-1.01, 0.26, -1.29], "Cl258": [-0.64, -0.72, 0.54], "Si5": [1.92, 0.74, -0.01], "O238": [2.46, -0.69, 0.52], "O256": [-2.64, 0.16, -1.06], "O215": [-1.22, 1.41, 2.43], "Si109": [0.1, -1.26, -2.72], "Si107": [-0.97, 2.45, -2.36], "Si111": [3.54, 1.85, -1.22], "Si115": [-4.05, -0.51, -1.58], "O225": [1.06, 2.07, 3.71], "O183": [-1.03, -3.49, 1.54], "O247": [-1.81, -2.18, 3.82], "Si100": [0.87, 3.03, -3.79], "O189": [0.28, -3.76, 3.8], "Si127": [5.47, 1.62, 0.11]}}, "other_routes_in_r²SCAN": ["Its top lies 0.00 eV over the given one's."], "run_times": ["r²SCAN relaxation in our DFT code (257 atoms): 65 s on 16 vCPUs (AMD EPYC).", "r²SCAN single point with a search for lower states in our DFT code, 4 runs (257 to 259 atoms): 113 to 139 s each on 16 vCPUs (AMD EPYC).", "sketches of the reaction's routes from a model of springs: 7 s on 2 vCPUs (Intel Xeon).", "searches for saddles and their ends with a learned potential, and not DFT (259 atoms): 75 s on one shared H100.", "r²SCAN single point in our DFT code, 4 runs (259 atoms): 32 to 78 s each on 16 vCPUs (AMD EPYC, AMD EPYC 9755).", "r²SCAN relaxation of a reaction's end in our DFT code, 4 runs (259 atoms): 138 to 188 s each on 16 vCPUs (AMD EPYC, AMD EPYC 9755, Intel Xeon 6975P-C).", "r²SCAN elastic band in our DFT code, 2 runs (259 atoms): 1,556 to 1,819 s each on 16 vCPUs (AMD EPYC 9755, Intel Xeon 6975P-C).", "HSE06 relaxation in our DFT code (257 atoms): 22 s on one H200.", "HSE06 single point with a search for lower states in our DFT code (257 atoms): 37 s on one H200.", "HSE06 relaxation of a reaction's end in our DFT code (259 atoms): 408 s on 16 vCPUs (Intel Xeon).", "HSE06 relaxation of a reaction's end in our DFT code (259 atoms): 15 s on one H100.", "HSE06 elastic band in our DFT code (259 atoms): 128 s on one H100.", "HSE06 single point with a search for lower states in our DFT code, 3 runs (259 atoms): 35 to 36 s each on one H100.", "HISS single point with a search for lower states in our DFT code, 3 runs (259 atoms): 49 to 50 s each on one H100.", "HISS single point with a search for lower states in our DFT code (257 atoms): 46 s on one H200.", "RPBE single point with a search for lower states in our DFT code, 4 runs (257 to 259 atoms): 78 to 92 s each on 16 vCPUs (AMD EPYC).", "r²SCAN+rVV10 single point with a search for lower states in our DFT code, 4 runs (257 to 259 atoms): 107 to 313 s each on 16 vCPUs (AMD EPYC, Intel Xeon).", "r²SCAN displacements of hydrogen in our DFT code, 3 runs (259 atoms): 137 to 489 s each on 16 vCPUs (AMD EPYC, Intel Xeon, Intel Xeon Platinum 8259CL)."]}